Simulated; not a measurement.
{"formula": "MgHgSe2", "space_group": "R3m", "property": "infrared spectrum", "method": {"name": "r²SCAN+rVV10, from the harmonic vibrations at Γ and the Born charges, with the response to a field in r²SCAN", "program": "dft", "known_error": "In our tests of r²SCAN on 200 measured infrared and Raman lines of 41 crystals, half of the frequencies were within 1.6% and nine in ten within 7%, soft ones worst, but no intensity was compared with a measurement."}, "notes": ["By symmetry, the optical modes are 3A1 + 3E, seen in both Raman and infrared spectra.", "Only a few kinds of bond are examined in naming a mode's motion, so it may also stretch others.", "The lines are at their harmonic, transverse frequencies. Stability away from Γ wasn't calculated. Intensities are areas, averaged over directions and for a mole of the formula as it's written. A relative one has the largest as 100. Brackets give the direction of the field that is absorbed. Only the main shares of the kinetic energy are given.", "The values leave out spin–orbit coupling.", "The remaining notes are on the crystal's structure and ground state.", "Without spin–orbit coupling, a narrow gap in r²SCAN+rVV10 of a compound of Sb, Te, Hg or Tl can be too wide as well as too narrow."], "values": {"infrared_active_lines": 6, "strongest_line_cm-1": 276, "its_intensity_km_per_mol": 363, "total_intensity_km_per_mol": 984, "highest_polar_longitudinal_frequency_cm-1": 310, "lines": [{"frequency_cm-1": 31, "symmetry": "E (⊥ c)", "relative_intensity": 3, "raman_active": true, "kinetic_energy": "Se 56%, Hg 27%, Mg 17%"}, {"frequency_cm-1": 116, "symmetry": "A1 (∥ c)", "relative_intensity": 15, "raman_active": true, "kinetic_energy": "Se 50%, Hg 44%", "motion": "stretches Hg–Se"}, {"frequency_cm-1": 141, "symmetry": "E (⊥ c)", "relative_intensity": 71, "raman_active": true, "kinetic_energy": "Se 79%, Hg 21%", "motion": "stretches Hg–Se"}, {"frequency_cm-1": 170, "symmetry": "A1 (∥ c)", "relative_intensity": 12, "raman_active": true, "kinetic_energy": "Se 94%", "motion": "stretches Hg–Se"}, {"frequency_cm-1": 276, "symmetry": "A1 (∥ c)", "relative_intensity": 70, "raman_active": true, "kinetic_energy": "Mg 85%", "motion": "stretches Mg–Se"}, {"frequency_cm-1": 276, "symmetry": "E (⊥ c)", "relative_intensity": 100, "raman_active": true, "kinetic_energy": "Mg 76%, Se 24%", "motion": "stretches Mg–Se"}]}, "structure": {"cell": {"a": 4.284, "c": 20.745}, "sites": [["Mg", "3a", 0, 0, 0], ["Hg", "3a", 0, 0, 0.4967], ["Se", "3a", 0, 0, 0.3684], ["Se", "3a", 0, 0, 0.876]], "relaxed_in": "r²SCAN+rVV10", "starting_structure": "a calculated one from the Alexandria database"}, "ground_state": {"method": "r²SCAN+rVV10", "program": "dft", "energy_above_hull_meV_per_atom": 36, "magnetic_order": "none"}, "notes_on_the_results": {"notes": ["The Born charges, as means over directions and each element's atoms, are 1.96 for Mg, 2.71 for Hg and −2.33 for Se."]}, "run_times": {"this_property": ["r²SCAN+rVV10 finite-difference Γ-point phonons with their ground state (4 atoms, 392 k-points): 31 s on 16 vCPUs (AMD EPYC).", "r²SCAN DFPT permittivity and Born charges with their ground state (4 atoms, 392 k-points, further k-points of its own for the field's response): 15 s on 16 vCPUs (AMD EPYC).", "Together these used 12 vCPU-minutes."]}}